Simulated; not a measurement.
{"formula": "CaSnF6", "space_group": "Fm-3m", "property": "point defect", "of": {"defect": "Ca vacancy"}, "method": {"name": "r²SCAN supercell at one k-point, searched from several starting structures in PBEsol, corrected for its size, and set against HSE06's band edges", "program": "VASP 6.6.1, with our DFT code for the band edges and the permittivity, and pydefect 0.10.1 for the correction", "known_error": "This sort of defect wasn't checked systematically, but donors' levels deeper than 0.1 eV were 0.4 eV from measured ones on average, and anion vacancies' 0.6 eV; formation energies were 0.5 eV off for Schottky and Frenkel pairs, nearly all in halides, and a like calculation of neutral oxygen vacancies was 0.8 eV off."}, "notes": ["Only the nearest neighbours are listed, so longer bonds may be left out.", "The remaining notes are on the crystal's structure and ground state.", "The gap of a halide in r²SCAN is typically 25 to 35% too narrow, by our tests."], "caution": "Some of these results are doubtful; see the notes after them.", "values": {"stable_charges": null, "transition_levels": null, "formation_energy_with_fermi_level_at_valence_band_top_eV": null, "formation_energy_with_fermi_level_in_mid_gap_eV": null}, "structure": {"cell": {"a": 8.427}, "sites": [["Ca", "4a", 0, 0, 0], ["Sn", "4b", 0.5, 0.5, 0.5], ["F", "24e", 0.2664, 0, 0]], "relaxed_in": "r²SCAN", "starting_structure": "a calculated one from the Materials Project"}, "ground_state": {"method": "r²SCAN", "program": "our DFT code", "energy_above_hull_meV_per_atom": 0, "magnetic_order": "none"}, "notes_on_the_results": {"notes": ["Charges from +4 to −2 were calculated, in a supercell of 48 atoms whose images lie 10.3 Å apart. There, at one mean-value k-point, away from Γ, VASP relaxed 37 defect structures with PBEsol, and then, with r²SCAN, the best at each charge that the defect held. A relaxation stops, often at its first step in the second functional, once it is predicted to gain under 4 meV more in the first or 8 meV in the second, and that gain is counted. One that runs out of steps may have up to 50 meV left. The size correction (after Kumagai and Oba) uses a static permittivity of 4.4.", "The band edges are HSE06's, by our DFT code, 8.1 eV apart. Aligned by the mean electrostatic potential, HSE06's valence-band top lies 1.12 eV below r²SCAN's, and its conduction-band bottom 0.28 eV above r²SCAN's, whose gap is 6.69 eV with the supercell's settings. These values leave out spin–orbit coupling, which hardly changes the ground state's gap. Unless it is said below, a deep level stays put while those edges move, so its depth changes by that edge's shift.", "The defect's levels aren't settled, since at a charge of +3 and +1 a run didn't finish or didn't settle.", "The study goes on without counting those runs of the defect, so none of the numbers below is settled. As the Fermi level rises through the gap, the defect's charge goes from +3 to +1, then −1, then −2. (+3/+1) isn't settled: at a charge of +2, a further electron may well be held like the one before it, but this method can't show by how much. Whatever that state's energy, the charges +3 and +1 cross 0.50 eV above the valence-band top and 7.59 eV below the conduction-band bottom. The charge of +1 may not be stable at all, since the state at a charge of +2 may lie lower. (+1/−1) isn't settled: it comes out 1.15 eV above the valence-band top and 6.94 eV below the conduction-band bottom, but would move towards the trapped hole's level by as much as that one is too deep, divided by its change of charge. The crossing (+1/−2) doesn't depend on that, and lies 2.18 eV above the valence-band top. (−1/−2) lies 4.24 eV above the valence-band top and 3.85 eV below the conduction-band bottom: its hole traps itself on a single F (one with 1 Sn neighbour). That comes from the closed shell's own orbital, counted from the band edge, which avoids the self-interaction that spreads such a carrier. This level moves with that edge, so HSE06's shift is no part of its depth.", "At a charge of −2, its 6 nearest F (at first 2.25 Å away) move about 0.05 Å outwards. At a charge of +1, with one unpaired electron and 65% of the atoms' spin on three F, one F atom nearby moves 2.4 Å, and then has 2 F at 1.92 Å. At a charge of +3, with one unpaired electron and 83% of the atoms' spin on four F, one F atom nearby moves 2.3 Å, into the empty site, and then has 1 F at 1.41 Å. At a charge of −1 the defect has the trapped hole. 96% of its orbital is on one F. The F's bond to Sn, of 1.91 Å, lengthens by 0.30 Å. Farther out, two F at 2.83 Å move most, by 0.40 to 0.43 Å.", "Formation energy, not settled: 1.90 eV with the Fermi level in mid-gap (2.64 eV at the valence-band top and −6.00 eV at the conduction-band bottom), under the conditions of growth that favour the defect most, with a chemical potential, counted from the element at 0 K, of −11.26 eV for Ca, in equilibrium with F₂ gas at 1000 K and 1 bar and solid SnF₄ from the Materials Project. Under the conditions that favour it least, it costs 5.09 eV more. Where the energy is below zero, the defect would form until it had moved the Fermi level.", "At a charge of −1 the defect can capture an electron from the conduction-band bottom, which frees 3.85 eV. Its luminescence isn't settled, since its levels aren't, so these numbers are only for information. The atoms then move, by 4.4 amu^½ Å in mass-weighted distance, and give 2.15 eV to phonons, so the emission peaks at 1.70 eV. Of that relaxation, 0.65 eV is the correction for the cell's size, mostly for the ions' polarisation beyond it. The motion and its forces are only those within the cell. By the forces that set off that motion, the phonons' mean energy is 45 meV, and so the Huang–Rhys factor is 48. That makes the band 0.73 eV wide at half its height in the cold, and 0.87 eV at 300 K. The two states' parabolas cross 0.34 eV up, which is the classical barrier to capture without light. Any error in HSE06's gap passes into these energies.", "At a charge of +3, +2 and +1 at least one starting structure didn't settle, or rearranged the whole cell, and is left out. At a charge of 0 or above, the vacancy's holes can bond the anions around it in many ways. So further starting structures brought those anions together, or moved one towards the empty site. The most promising new structures, if any, were also relaxed in r²SCAN, and count where it finds them clearly lower. A still lower one isn't ruled out.", "These further numbers aren't settled. A state at a charge of +2 isn't counted, since this method can't put a further, loosely held hole on the same footing as the trapped first one. If it is counted, then by r²SCAN's own states, at +4, +3, +2, +1, 0, −1 and −2, without the trapped one, the metastable (+3/+2) lies 2.26 eV above the valence-band top.", "Another form of this crystal is 2 meV per atom lower, so this one may be unstable to a distortion that this supercell can't hold."]}, "run_times": {"this_property": ["Our DFT code, HSE06 single point (8 atoms, 4×4×4 k-mesh): 12 s on 16 vCPUs (AMD EPYC).", "Our DFT code, r²SCAN single point with band energies (8 atoms, 5×5×5 k-mesh, bands at 4 k-points): 5 s on 4 vCPUs (AMD EPYC).", "Our DFT code, r²SCAN DFPT Γ-point phonons, permittivity and Born charges with their ground state (8 atoms, 4×4×4 k-mesh, further k-points of its own for the field's response): 27 s on 4 vCPUs (AMD EPYC).", "pydefect, finite-size charge corrections, 42 runs: 1 to 4 s each on 4 vCPUs, summing to 97 s.", "Its runs, timed or not, include those on the perfect crystal, and any on an element, but not those behind its hull of competing phases."]}}